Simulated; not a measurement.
{"formula": "Cu(O2)F3", "space_group": "P2/m", "property": "electronic permittivity and Born charges", "method": {"name": "HSE06 perturbation theory, with the ions held, on the structure from r²SCAN+rVV10, in its magnetic order", "program": "dft", "known_error": "In our tests of HSE06 on 15 magnetic insulators, beside four in which it gave no value or didn't finish, the electronic permittivity was typically 6% from the measured one, and no crystal's mean error was much over 10%, except in two compounds of Eu, whose values were 20 and 51% too high, but no tested crystal was made of layers or chains."}, "notes": ["The indices and the reflectance, at normal incidence, hold well below the gap and above the vibrations, and the polarisability is by Clausius and Mossotti's relation. A single permittivity is a mean over directions, and the single index and the reflectance follow from the mean electronic permittivity. The principal indices are listed lowest first, and the birefringence is their spread.", "Tensors have x along a and y in the plane of a and b, and a Born tensor is that of the atom at its site's listed position, with a row for each direction of the field. An element's sites are numbered in the structure's order.", "The structure's stability wasn't tested in HSE06.", "The remaining notes are on the crystal's structure and ground state.", "Without a U, the gap in r²SCAN+rVV10 of a compound with moments on an open d shell can be several times too narrow.", "r²SCAN+rVV10 can choose the wrong magnetic order, or give one to a crystal that really has none."], "caution": "Some of these results are doubtful; see the notes after them.", "structure": {"cell": {"a": 3.765, "b": 2.898, "c": 6.65, "beta": 96.1}, "sites": [["Cu", "1a", 0, 0, 0], ["O", "2m", 0.3454, 0, 0.5116], ["F", "1d", 0.5, 0, 0], ["F", "2n", 0.0374, 0.5, 0.1875]], "relaxed_in": "r²SCAN+rVV10", "starting_structure": "a calculated one from the Alexandria database"}, "values": {"electronic_permittivity": 5.34, "refractive_index": 2.31, "principal_refractive_indices": [1.848, 2.487, 2.534], "birefringence": 0.686, "reflectance_below_the_gap": 0.157, "electronic_polarisability_Å3_per_formula_unit": 10.2, "electronic_permittivity_tensor": [[4.39, 0, 1.32], [0, 6.42, 0], [1.32, 0, 5.21]], "born_charges_e": [{"site": "Cu", "mean": 3.33, "tensor": [[3.73, 0, -0.06], [0, 4.95, 0], [-0.04, 0, 1.31]]}, {"site": "O", "mean": -0.12, "tensor": [[-0.01, 0, -0.1], [0, -0.13, 0], [-0.08, 0, -0.24]]}, {"site": "F1", "mean": -1.19, "tensor": [[-2.87, 0, 0.05], [0, -0.45, 0], [0, 0, -0.24]]}, {"site": "F2", "mean": -0.95, "tensor": [[-0.42, 0, 0.1], [0, -2.12, 0], [0.1, 0, -0.29]]}]}, "ground_state": {"method": "r²SCAN+rVV10", "program": "dft", "energy_above_hull_meV_per_atom": 26, "magnetic_order": "antiferromagnetic"}, "notes_on_the_results": {"notes": ["Light that passes straight through the layers has indices of 2.014 and 2.534, which differ by 0.520.", "Where the gap without exact exchange is narrow or closed, as it is here, HSE06's electronic permittivity can be far off.", "The remaining notes are on the crystal's structure and ground state.", "The crystal's relaxation began in space group P-1 with 6 atoms in the primitive cell, and ended within 0.03 Å of the higher symmetry of space group P2/m."]}, "run_times": {"this_property": ["HSE06 single point (12 atoms, 63 k-points, spin-polarised): 14 s on 16 vCPUs (AMD EPYC).", "HSE06 DFPT permittivity and Born charges with their ground state (12 atoms, 63 k-points, further k-points of its own for the field's response, spin-polarised): 8.5 min on 32 vCPUs (Intel Xeon).", "Together these used 4.6 vCPU-hours."]}}